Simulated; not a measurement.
{"formula": "Ti2Pt2InBi", "space_group": "I-42d", "property": "electric field gradients and quadrupole couplings", "method": {"name": "r²SCAN", "program": "dft", "known_error": "In our tests on 74 crystals, 83 quadrupole couplings of various elements lay typically 10% from the measured ones, and within 25% four times in five, though small ones can be far off."}, "notes": ["The gradients are for atoms at rest. Vzz is the tensor's principal value of largest size. A coupling is the size of eQVzz/h, for the isotope's tabulated quadrupole moment Q (Stone, IAEA, INDC(NDS)-0833, 2021, and for Bi arXiv:2503.19488). The gradients are calculated with harder PAW data than usual, which can change the gradients at elements other than Bi by about a tenth.", "Spin–orbit coupling is left out, which can move the gradients at and beside Pt, In and Bi. In our tests it moved some heavy elements' by next to nothing, and Bi's in Bi₂Se₃ by over half.", "The remaining notes are on the crystal's structure and ground state.", "In an intermetallic compound, boride, carbide or silicide of a transition metal, the gap in r²SCAN can be too wide as well as too narrow."], "caution": "Some of these results are doubtful; see the notes after them.", "values": {"sites": {"Ti": {"Vzz_1e21_V_per_m2": -1.9, "asymmetry": 0.93, "isotope": "49Ti", "quadrupole_coupling_size_MHz": 11.4, "highest_NQR_line_MHz": 2.21}, "Pt": {"Vzz_1e21_V_per_m2": null}, "In": {"Vzz_1e21_V_per_m2": -1.19, "asymmetry": 0.0, "isotope": "115In", "quadrupole_coupling_size_MHz": 22.3, "highest_NQR_line_MHz": 3.71}, "Bi": {"Vzz_1e21_V_per_m2": 4.63, "asymmetry": 0.0, "Vzz_axis": "along c", "isotope": "209Bi", "quadrupole_coupling_size_MHz": 47.2, "highest_NQR_line_MHz": 7.87}}}, "structure": {"cell": {"a": 6.258, "c": 12.563}, "sites": [["Ti", "8c", 0, 0, 0.2436], ["Pt", "8d", 0.2442, 0.25, 0.125], ["In", "4a", 0, 0, 0], ["Bi", "4b", 0, 0, 0.5]], "relaxed_in": "r²SCAN", "starting_structure": "a calculated one from the Open Quantum Materials Database"}, "ground_state": {"method": "r²SCAN", "program": "dft", "energy_above_hull_meV_per_atom": 0, "magnetic_order": "none"}, "notes_on_the_results": {"notes": ["In 10²¹ V/m², Vzz comes out as −13.6 (asymmetry 0.86) at Pt. That isn't given as a value, since it's what is left of large parts that cancel, on which our codes have disagreed.", "By Löwdin's projections, Bi's p orbital along the axis of Vzz holds 1.22 electrons, and the two across it 1.22 each on average. These counts move charge from anions to cations, so they compare only between sites with like neighbours, and to about 0.03 electron. In our tests an imbalance of under 0.2 electron followed the gradient poorly.", "Where the asymmetry is near 1, Vzz's sign and axis say little."]}, "run_times": {"this_property": ["r²SCAN single point with electric field gradients (12 atoms, 147 k-points, 800 eV cutoff): 40 s on 4 vCPUs (AMD EPYC).", "r²SCAN single point (12 atoms, 147 k-points): 29 s on 4 vCPUs (AMD EPYC).", "Together these used 4.6 vCPU-minutes."]}}